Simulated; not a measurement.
{"formula": "Ag3TeSe", "space_group": "R-3m", "property": "plasma frequency and Fermi velocity", "method": {"name": "r²SCAN+rVV10", "program": "The DFT code and BoltzTraP2 26.3.1", "known_error": "In our tests on 28 metals, its plasma frequencies missed the measured ones by 13% in the median and were mostly too high, most of all in the magnets Fe and FeSn, at 1.7 and 2.6 times the measured."}, "notes": ["The remaining notes are on the crystal's structure and ground state.", "r²SCAN+rVV10 puts Cu's and Ag's filled d levels too high, so such a compound's gap is typically 0.6 to 1.1 eV too narrow, and can close."], "caution": "Some of these results are doubtful; see the notes after them.", "structure": {"cell": {"a": 8.236, "c": 13.9}, "sites": [["Ag", "18h", 0.1677, 0.8323, 0.1002], ["Te", "6c", 0, 0, 0.3532], ["Se", "6c", 0, 0, 0.145]], "relaxed_in": "r²SCAN+rVV10", "starting_structure": "a calculated one from the Alexandria database"}, "values": {"plasma_frequency_eV": null, "rms_fermi_velocity_1e5_m_per_s": null, "resistivity_times_mean_free_path_1e-16_ohm_m2": null}, "ground_state": {"method": "r²SCAN+rVV10", "program": "dft", "energy_above_hull_meV_per_atom": 169, "magnetic_order": "none"}, "notes_on_the_results": {"notes": ["BoltzTraP2 interpolated the bands from 12995 irreducible k-points. The sums over the Fermi surface are at 300 K, without spin–orbit coupling. The plasma frequency is Drude's, unscreened. All electrons are taken to have one mean free path λ, which isn't calculated. Correlations that make electrons heavier are left out. The figures below failed a check, so they are only a guide, and aren't given as values.", "The plasma frequency is 0.15 eV in the ab plane and 0.58 along c, with a root mean square of 0.35. The root-mean-square velocity is 3.74 × 10⁵ m/s. On their own k-mesh, these sums have 0.009 states per eV and atom at the Fermi level.", "The resistivity times λ is 6600 × 10⁻¹⁶ Ω m² in the ab plane and 690 along c, with a harmonic mean of 1700. A product of over 999 isn't given as a value, since it is only rough, and the k-mesh's noise can make it far too low.", "With under 0.02 states per eV and atom at the Fermi level the sums are unsure, since the k-meshes may miss or misjudge such small pockets of carriers. The valence and conduction bands overlap by next to nothing, if at all, so the number of carriers depends strongly on the temperature.", "A plasma frequency under 0.2 eV may be mostly the k-mesh's noise.", "The remaining notes are on the crystal's structure and ground state.", "Started from a learned potential's guess instead, DFT relaxes the crystal into another form, with space group R-3m and 26.92 Å³ per atom, which is 16 meV per atom lower.", "Another structure of this formula, one from Alexandria in space group R32, lies 121 meV per atom below the crystal."]}, "run_times": {"this_property": ["r²SCAN+rVV10 single point with band energies, 29 runs (10 atoms, 175 k-points): from 12 s (bands at 44 k-points) to 3.9 min (bands at 1,083 k-points) on 16 vCPUs, summing to 26 min.", "BoltzTraP2, band interpolation and Boltzmann transport, 5 runs (10 atoms, 2 bands): from 2 s (44 irreducible k-points) to 20 s (1,791 irreducible k-points) on 4 vCPUs (AMD EPYC), summing to 30 s.", "BoltzTraP2, band interpolation and Boltzmann transport, 2 runs (10 atoms, 2 bands): 1.7 min (5,340 irreducible k-points) and 13 min (12,995 irreducible k-points) on 32 vCPUs.", "Together these used 15 vCPU-hours."]}}